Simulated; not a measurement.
{"formula": "RbHgRhF6", "space_group": "P312", "property": "effective masses", "method": {"name": "r²SCAN without spin–orbit coupling or phonons, as the bare bands' conductivity masses, averaged over each edge's carriers at 300 K", "program": "The DFT code and BoltzTraP2 26.3.1"}, "notes": ["A carrier's mass is the harmonic mean over directions.", "The distance to the next band is the least at one k-point, among the states within 0.1 eV of the edge.", "A density-of-states mass gives the effective density of states at 300 K, and can lie under the conductivity mass where a band isn't parabolic.", "Spin–orbit coupling on its heavy atoms can change the masses markedly.", "Values are capped at 50 mₑ. A heavier mass is only rough, and the interpolation's noise can make it far too light.", "The remaining notes are on the crystal's structure and ground state.", "In our tests on compounds of Rh, Ir, Pd, Pt or Au with oxygen or a halogen, the gap in r²SCAN was typically 30 to 50% narrower than HSE06's, which may itself be too wide."], "caution": "Some of these results are doubtful; see the notes after them.", "values": {"electron_mass_mₑ": 1.1, "electron_masses_by_direction_mₑ": {"in the ab plane": 1.1, "along c": 1.3}, "electron_density_of_states_mass_mₑ": 1.1, "effective_density_of_conduction_states_at_300_K_per_cm3": 2.8e+19, "conduction_bottom_at": "Γ", "distance_to_the_next_conduction_band_eV": 0.88, "hole_mass_mₑ": 45, "hole_masses_by_direction_mₑ": {"in the ab plane": 34, "along c": "over 50"}, "hole_density_of_states_mass_mₑ": 37, "effective_density_of_valence_states_at_300_K_per_cm3": 5.6e+21, "valence_top_at": "L", "distance_to_the_next_valence_band_eV": 0.0}, "structure": {"cell": {"a": 5.828, "c": 5.783}, "sites": [["Rb", "1a", 0, 0, 0], ["Hg", "1d", "1/3", "2/3", 0.5], ["Rh", "1f", "2/3", "1/3", 0.5], ["F", "6l", 0.3885, 0.0445, 0.6878]], "relaxed_in": "r²SCAN", "starting_structure": "a calculated one from the Alexandria database"}, "ground_state": {"method": "r²SCAN", "program": "dft", "energy_above_hull_meV_per_atom": 6, "magnetic_order": "none"}, "notes_on_the_results": {"notes": ["Holes, whose edge lies at L: 33.7 mₑ in the ab plane and 130 along c, with a harmonic mean of 44.9. Their density-of-states mass, with all bands and valleys, is 36.7 mₑ. At the edge's own wavevector, the next band lies 0.06 eV lower. Among the states within 0.1 eV of the edge, that vertical distance falls to zero.", "The gap of these bands, 1.98 eV, is well under HSE06's with spin–orbit coupling, 3.42, but HSE06 can overstate the gaps of such compounds, so either may be the nearer."], "on_the_method": {"known_error": "We have no test on bands as narrow as its holes', whose masses depend strongly on the functional, and whose real carriers often hop as small polarons."}}, "run_times": {"this_property": ["r²SCAN single point with band energies, 3 runs (9 atoms, 4×4×4 k-mesh): from 7 s (bands at 26 k-points) to 19 s (bands at 69 k-points) on 4 vCPUs, summing to 36 s.", "r²SCAN single point with band energies, 2 runs (9 atoms, 4×4×4 k-mesh, bands at 320 k-points): 10 to 18 s each on 16 vCPUs (AMD EPYC).", "BoltzTraP2, band interpolation and Boltzmann transport (9 atoms, 4 bands, 99 irreducible k-points): 5 s on 4 vCPUs (Intel Xeon).", "Together these used 10 vCPU-minutes."]}}